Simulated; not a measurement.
{"formula": "KSnO(PO4)", "space_group": "Pna2_1", "property": "band gap", "method": {"name": "HSE06, without phonons or spin–orbit coupling, but for the values that name the coupling", "program": "dft", "known_error": "In our tests on crystals other than halides to which it gave 4 to 6 eV, HSE06 missed 14 measured band gaps by 0.4 eV on average, nearly always too narrow, and 28 edges of absorption by as much, either way."}, "notes": ["The change that spin–orbit coupling makes to the gap is from HSE06 made self-consistent with it."], "structure": {"cell": {"a": 13.192, "b": 6.553, "c": 10.789}, "sites": [["K", "4a", 0.1099, 0.1955, 0], ["K", "4a", 0.1271, 0.7757, 0.2575], ["Sn", "4a", 0.1271, 0.4978, 0.5536], ["Sn", "4a", 0.2482, 0.7548, 0.8029], ["P", "4a", 0.0009, 0.6575, 0.8035], ["P", "4a", 0.1762, 0.0012, 0.5508], ["O", "4a", 0.0133, 0.4884, 0.4151], ["O", "4a", 0.0135, 0.5212, 0.6868], ["O", "4a", 0.0923, 0.206, 0.2823], ["O", "4a", 0.0924, 0.7971, 0.8254], ["O", "4a", 0.1059, 0.8164, 0.529], ["O", "4a", 0.1073, 0.1859, 0.5739], ["O", "4a", 0.2282, 0.4847, 0.4168], ["O", "4a", 0.2357, 0.5352, 0.6781], ["O", "4a", 0.245, 0.0276, 0.4364], ["O", "4a", 0.2495, 0.9685, 0.6598]], "relaxed_in": "r²SCAN", "starting_structure": "a calculated one from the Materials Project"}, "values": {"band_gap_eV": 5.19, "gap_type": "direct", "valence_top_at": "Γ", "conduction_bottom_at": "Γ", "least_direct_gap_eV": 5.19, "band_gap_with_spin_orbit_eV": 5.19, "least_direct_gap_with_spin_orbit_eV": 5.19}, "ground_state": {"method": "r²SCAN", "program": "dft", "energy_above_hull_meV_per_atom": 0, "band_gap_eV": 4.07, "band_gap_with_spin_orbit_eV": 4.08, "magnetic_order": "none"}, "run_times": {"this_property": ["HSE06 single point with band energies (64 atoms, 8 k-points, bands at 4 k-points): 67 s on 32 vCPUs (AMD EPYC).", "HSE06 single point (64 atoms, 4 k-points): 28 s on 32 vCPUs (AMD EPYC).", "HSE06+SOC single point (64 atoms, 4 k-points): 3.4 min on 32 vCPUs (AMD EPYC).", "Together these used 2.6 vCPU-hours."]}}